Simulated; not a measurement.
{"material": "AuAl₂ on AlSb(001)", "family": "semiconductors under one contact", "design": {"semiconductor": "AlSb", "face": "(001)", "contact": "AuAl2"}, "name": "AuAl₂ on AlSb(001)", "semiconductor": "AlSb", "semiconductor_face": "(001)", "contact": "AuAl2", "contact_structure": "fluorite type", "contact_space_group": "Fm-3m", "spin": "none, so any magnetic order is left out", "terminating_element": null, "segregated_element": null, "method": "Periodic cells of alternating semiconductor and contact, each with two interfaces and its own orientation of the contact, which takes the strain. The learned potential PET-MAD chose each cell's endings and arrangement. Our DFT code then relaxed all but the semiconductor's middle in r²SCAN (PAW, 480 eV). A barrier joins r²SCAN's Fermi level to the bulk's HSE06 band edges through the electrostatic potential in that middle, with spin–orbit coupling in the valence edge. It and the interface energy are means of the cell's two interfaces. The interface energy is against the bulk semiconductor and the strained contact, whose strain energy is the learned potential's, at the chemical potentials given, which are in the middle of any range that is left free, and against the pure element for any added atoms. That with no reservoir has each cell at the potentials that favour it least, of those that the two crystals allow. A relaxation has settled once its forces are under 0.12 eV/Å and the next step promises under 0.03 eV, or once they are under 0.35 eV/Å and two steps have gained under 0.03 eV.", "check_against_measurements": {"summary": "The calculated electron barriers were compared with 84 published values, for cleanly laid metals and a few silicides on 16 semiconductors, and their difference between two semiconductors under one contact was 0.42 eV off (root mean square), or 0.38 eV without two partly finished cases. Diamond, SiC, GaN and ZnO were then set aside, as their barriers had been 0.6 to 1.2 eV off in separate checks of changing the contact, and on the other eleven it was 0.30 eV off, against 0.58 eV for predicting none, with barriers that were 0.16 eV too low on average, and nearly 0.4 eV on ZnS, ZnTe and CdTe. The difference between two contacts on one III–V crystal was worse than predicting none, and so was that between two nitrides or other such compounds on Si or Ge. On Ge, counting a later comparison, six of the seven contacts that were calculated under 0.35 eV measure 0.49 to 0.60. The ordered alloys, InAs, GaSb, AlSb, AlP, BP, BAs, BeTe, CdSe, the polar faces of CdS, compound contacts on any of these but Si and Ge, hole barriers, interface energies and the effect of changing the face are unchecked.", "properties": {"electron barrier": {"bar": "missed, with an error in a change of 0.42 eV, against a bar of 0.40 and 1.50 for predicting no change, once two partly finished cases are counted", "least_change_taken_as_resolved": "0.45 eV"}}, "failed": {"a barrier's change between two contacts on one III–V crystal": "an error in a change of 0.22 eV, against a bar of 0.40 and 0.17 for predicting no change", "a barrier's change between two nitrides or other such compounds on Si or Ge": "an error in a change of 0.36 eV, against a bar of 0.40 and 0.26 for predicting no change"}}, "notes": ["every interface is clean and at 0 K; the search lets the outer 3 to 4 Å of each crystal mix, which for a reactive metal can take up most or all of the contact, as that may be only 11 Å thick", "the search is short and can miss the lowest arrangement, and the barriers have no image lowering or band bending", "the k-mesh is shifted to leave out the zone's centre, so states at a band's very edge aren't sampled; a negative barrier means that the Fermi level lies in the band, and its size is rough", "VASP supplied the band edges' small steps from the k-mesh to the true extrema, and the spin–orbit shift"], "electron_barrier_eV": 0.93, "hole_barrier_eV": 0.64, "hse06_band_gap_eV": 1.57, "interface_energy_J_per_m2": 0.85, "interface_energy_with_no_reservoir_J_per_m2": 0.99, "values_are": "means over the cells", "cells_without_a_result": 0, "barrier_standard_error_eV": 0.15, "barrier_standard_error_is": "from these cells' scatter", "chemical_potentials_against_the_elements_eV": {"Al": -0.27, "Sb": -0.27, "Au": -0.91}, "cells": [{"contact_face": "(100)", "contact_strains_percent": [2.8, 2.8], "area_angstrom2": 38.2, "formula": "Al32Au9Sb17", "electron_barrier_eV": 1.08, "hole_barrier_eV": 0.49, "interface_energy_J_per_m2": 0.68, "k_mesh": [4, 4, 1], "largest_force_eV_per_angstrom": 0.075, "relaxation_settled": true, "thickest_mixed_layer_angstrom": 0.0, "contact_atoms": 25, "contact_atoms_over_3.6_angstrom_from_the_semiconductors": 16, "structure_from_the_learned_potential": {"lattice_angstrom": [[4.37, 4.37, 0.0], [-4.37, 4.37, 0.0], [-2.18, 0.011, 38.028]], "species": ["Au", "Au", "Al", "Al", "Al", "Al", "Au", "Sb", "Al", "Al", "Sb", "Sb", "Al", "Al", "Sb", "Sb", "Al", "Al", "Sb", "Sb", "Al", "Al", "Sb", "Sb", "Al", "Al", "Sb", "Sb", "Al", "Al", "Sb", "Sb", "Al", "Al", "Sb", "Sb", "Al", "Al", "Sb", "Sb", "Au", "Au", "Al", "Al", "Al", "Al", "Au", "Au", "Al", "Al", "Al", "Al", "Au", "Au", "Al", "Al", "Al", "Al"], "cartesian_positions_angstrom": [[-2.188, 4.363, -16.063], [2.18, 4.363, -16.063], [2.065, 2.179, -14.67], [-2.069, 2.178, -14.665], [-0.004, 0.036, -14.628], [-0.006, 4.327, -14.626], [-0.0, 2.182, -13.234], [-0.006, 6.556, -12.948], [-1.866, 2.187, -11.586], [1.856, 2.188, -11.576], [2.185, 4.375, -10.05], [-2.186, 4.371, -10.052], [-0.001, 8.718, -8.503], [-0.002, 4.396, -8.504], [0.001, 2.186, -6.976], [0.0, 6.556, -6.942], [-2.185, 2.185, -5.408], [2.185, 2.185, -5.408], [-2.185, 4.37, -3.863], [2.185, 4.37, -3.863], [0.0, 0.0, -2.318], [0.0, 4.37, -2.318], [0.0, 2.185, -0.772], [0.0, 6.555, -0.772], [2.185, 6.555, 0.772], [2.185, 2.185, 0.772], [-2.185, 4.37, 2.318], [2.185, 4.37, 2.318], [0.0, 0.0, 3.863], [0.0, 4.37, 3.863], [0.0, 2.185, 5.408], [0.0, 6.555, 5.408], [-2.186, 2.184, 6.954], [2.184, 2.184, 6.954], [-2.183, 4.368, 8.503], [2.186, 4.368, 8.503], [0.001, 4.364, 10.053], [0.001, 8.735, 10.053], [-0.002, 2.179, 11.589], [-0.002, 6.55, 11.589], [-2.189, 2.189, 13.268], [2.182, 2.189, 13.268], [-0.004, 2.19, 14.623], [-0.004, 6.56, 14.624], [2.181, 4.374, 14.646], [-2.189, 4.374, 14.646], [-0.003, 0.004, 16.09], [-0.003, 4.374, 16.09], [-0.0, 6.561, 17.566], [-0.002, 2.19, 17.566], [2.18, 4.376, 17.562], [-2.19, 4.373, 17.562], [-2.186, 2.189, 19.029], [2.185, 2.189, 19.028], [-2.184, 4.382, 20.483], [2.186, 4.367, 20.484], [0.002, 2.189, 20.47], [-0.007, 6.56, 20.472]]}, "structure_relaxed_in_r2scan": {"lattice_angstrom": [[4.37, 4.37, 0.0], [-4.37, 4.37, 0.0], [-2.181, 0.007, 38.018]], "species": ["Au", "Au", "Al", "Al", "Al", "Al", "Au", "Sb", "Al", "Al", "Sb", "Sb", "Al", "Al", "Sb", "Sb", "Al", "Al", "Sb", "Sb", "Al", "Al", "Sb", "Sb", "Al", "Al", "Sb", "Sb", "Al", "Al", "Sb", "Sb", "Al", "Al", "Sb", "Sb", "Al", "Al", "Sb", "Sb", "Au", "Au", "Al", "Al", "Al", "Al", "Au", "Au", "Al", "Al", "Al", "Al", "Au", "Au", "Al", "Al", "Al", "Al"], "cartesian_positions_angstrom": [[-2.192, 4.369, -16.105], [2.177, 4.368, -16.105], [2.037, 2.184, -14.704], [-2.052, 2.183, -14.704], [-0.008, 0.058, -14.656], [-0.008, 4.311, -14.656], [-0.008, 2.184, -13.214], [-0.007, 6.555, -13.01], [-1.819, 2.187, -11.517], [1.805, 2.188, -11.519], [2.182, 4.372, -10.02], [-2.189, 4.374, -10.02], [-0.004, 8.721, -8.476], [-0.003, 4.392, -8.476], [-0.0, 2.186, -6.955], [-0.0, 6.556, -6.929], [-2.185, 2.185, -5.408], [2.185, 2.185, -5.408], [-2.185, 4.37, -3.863], [2.185, 4.37, -3.863], [0.0, 0.0, -2.318], [0.0, 4.37, -2.318], [0.0, 2.185, -0.772], [0.0, 6.555, -0.772], [2.185, 6.555, 0.772], [2.185, 2.185, 0.772], [-2.185, 4.37, 2.318], [2.185, 4.37, 2.318], [0.0, 0.0, 3.863], [0.0, 4.37, 3.863], [0.0, 2.185, 5.408], [0.0, 6.555, 5.408], [-2.185, 2.185, 6.956], [2.185, 2.185, 6.955], [-2.184, 4.371, 8.5], [2.186, 4.369, 8.5], [0.001, 4.371, 10.051], [0.001, 8.741, 10.051], [-0.008, 2.187, 11.568], [0.006, 6.557, 11.568], [-2.186, 2.189, 13.249], [2.184, 2.189, 13.228], [0.001, 2.189, 14.628], [-0.002, 6.559, 14.628], [2.183, 4.373, 14.546], [-2.187, 4.374, 14.545], [-0.002, 0.004, 16.096], [-0.002, 4.374, 16.097], [-0.006, 6.559, 17.537], [0.0, 2.189, 17.536], [2.183, 4.37, 17.528], [-2.187, 4.38, 17.528], [-2.188, 2.19, 19.017], [2.182, 2.19, 19.0], [-2.189, 4.394, 20.444], [2.181, 4.356, 20.444], [0.013, 2.19, 20.446], [-0.017, 6.56, 20.446]]}}, {"contact_face": "(110)", "contact_strains_percent": [2.8, -3.0], "area_angstrom2": 76.4, "formula": "Al70Au21Sb32", "electron_barrier_eV": 0.78, "hole_barrier_eV": 0.79, "interface_energy_J_per_m2": 1.01, "k_mesh": [4, 2, 1], "largest_force_eV_per_angstrom": 0.037, "relaxation_settled": true, "thickest_mixed_layer_angstrom": 0.0, "contact_atoms": 63, "contact_atoms_over_3.6_angstrom_from_the_semiconductors": 45, "structure_from_the_learned_potential": {"lattice_angstrom": [[4.37, 4.37, 0.0], [-8.74, 8.74, 0.0], [-2.285, 2.303, 38.801]], "species": ["Al", "Al", "Al", "Al", "Al", "Al", "Au", "Au", "Au", "Al", "Au", "Au", "Al", "Al", "Au", "Al", "Al", "Al", "Sb", "Sb", "Sb", "Sb", "Al", "Al", "Al", "Al", "Sb", "Sb", "Sb", "Sb", "Al", "Al", "Al", "Al", "Sb", "Sb", "Sb", "Sb", "Al", "Al", "Al", "Al", "Sb", "Sb", "Sb", "Sb", "Al", "Al", "Al", "Al", "Sb", "Sb", "Sb", "Sb", "Al", "Al", "Al", "Al", "Sb", "Sb", "Sb", "Sb", "Al", "Al", "Al", "Al", "Sb", "Sb", "Sb", "Sb", "Al", "Al", "Al", "Al", "Sb", "Sb", "Sb", "Sb", "Al", "Al", "Al", "Au", "Al", "Au", "Al", "Au", "Al", "Au", "Au", "Au", "Al", "Al", "Al", "Al", "Al", "Al", "Al", "Al", "Al", "Al", "Al", "Al", "Au", "Au", "Au", "Al", "Al", "Al", "Al", "Al", "Al", "Au", "Au", "Au", "Al", "Al", "Al", "Al", "Al", "Al", "Au", "Au", "Au"], "cartesian_positions_angstrom": [[0.501, 6.958, -14.474], [-2.407, 9.862, -14.447], [-1.66, 4.817, -14.413], [-4.575, 7.71, -14.432], [1.248, 1.868, -14.354], [3.359, 4.04, -14.333], [-7.146, 8.053, -14.376], [-4.217, 5.152, -14.394], [-1.357, 2.202, -14.223], [-0.093, 3.495, -12.439], [-0.538, 5.993, -12.372], [-3.454, 8.734, -12.355], [-3.894, 11.285, -12.372], [-5.988, 9.128, -12.367], [2.338, 2.86, -12.221], [-3.113, 6.206, -12.296], [-0.874, 8.48, -12.295], [1.909, 6.422, -11.798], [-2.143, 4.426, -10.296], [2.236, 4.426, -10.026], [-6.667, 8.064, -9.994], [-2.152, 9.439, -9.94], [-0.005, 4.4, -8.58], [-4.398, 8.696, -8.536], [-4.272, 4.394, -8.535], [4.339, 4.334, -8.43], [0.006, 2.215, -6.985], [-0.01, 6.566, -6.997], [-4.325, 6.55, -6.948], [-4.409, 10.87, -6.938], [-2.185, 10.925, -5.408], [2.185, 2.185, -5.408], [-2.185, 2.185, -5.408], [-2.185, 6.555, -5.408], [-6.555, 8.74, -3.863], [2.185, 4.37, -3.863], [-2.185, 4.37, -3.863], [-2.185, 8.74, -3.863], [0.0, 8.74, -2.318], [-4.37, 8.74, -2.318], [0.0, 0.0, -2.318], [0.0, 4.37, -2.318], [-4.37, 6.555, -0.772], [-4.37, 10.925, -0.772], [0.0, 2.185, -0.772], [0.0, 6.555, -0.772], [-2.185, 2.185, 0.772], [-2.185, 6.555, 0.772], [-2.185, 10.925, 0.772], [2.185, 2.185, 0.772], [-2.185, 4.37, 2.318], [-2.185, 8.74, 2.318], [-6.555, 8.74, 2.318], [2.185, 4.37, 2.318], [0.0, 0.0, 3.863], [0.0, 4.37, 3.863], [-4.37, 4.37, 3.863], [-4.37, 8.74, 3.863], [0.0, 2.185, 5.408], [0.0, 6.555, 5.408], [-4.37, 6.555, 5.408], [-4.37, 10.925, 5.408], [-2.187, 10.925, 6.971], [2.186, 2.124, 6.916], [-2.194, 2.183, 6.959], [-2.18, 6.616, 6.919], [-2.187, 4.446, 8.455], [2.134, 4.296, 8.447], [-6.523, 8.737, 8.544], [-2.173, 8.74, 8.558], [4.318, 4.339, 9.962], [-0.041, 4.34, 10.037], [-4.322, 4.474, 10.061], [-4.34, 8.742, 10.136], [0.691, 6.582, 11.456], [-0.684, 2.082, 11.519], [-4.322, 10.988, 11.575], [-4.317, 6.592, 11.831], [-2.312, 10.663, 13.333], [-0.259, 7.894, 13.817], [-2.54, 5.635, 13.828], [-5.895, 11.099, 13.762], [0.372, 2.783, 13.897], [-0.008, 5.317, 13.888], [2.541, 4.869, 13.902], [-2.749, 8.215, 13.9], [-5.251, 8.67, 13.97], [-6.546, 7.406, 15.757], [-3.592, 4.543, 15.931], [-0.694, 1.62, 15.909], [-4.711, 12.124, 15.862], [-6.881, 10.011, 15.89], [-1.036, 4.194, 15.964], [-3.927, 7.102, 15.94], [1.113, 6.356, 15.981], [-1.79, 9.264, 16.002], [-3.22, 10.771, 17.982], [2.619, 4.902, 18.034], [-0.3, 7.832, 18.081], [0.376, 2.675, 18.051], [-2.54, 5.602, 18.083], [-5.481, 8.483, 17.97], [0.041, 5.255, 18.064], [-2.893, 8.177, 18.051], [-5.79, 11.067, 18.007], [-6.86, 10.018, 20.144], [-1.032, 4.187, 20.19], [-3.953, 7.096, 20.164], [1.094, 6.314, 20.194], [-1.81, 9.242, 20.164], [-4.736, 12.144, 20.139], [-3.604, 4.522, 20.212], [-6.526, 7.445, 20.124], [-0.699, 1.608, 20.168], [2.593, 4.926, 22.297], [-0.278, 7.828, 22.348], [-3.216, 10.749, 22.252], [-2.566, 5.571, 22.358], [-5.447, 8.509, 22.249], [0.367, 2.686, 22.281], [-2.871, 8.155, 22.281], [-5.79, 11.088, 22.275], [0.019, 5.256, 22.33]]}, "structure_relaxed_in_r2scan": {"lattice_angstrom": [[4.37, 4.37, 0.0], [-8.74, 8.74, 0.0], [-2.288, 2.304, 38.78]], "species": ["Al", "Al", "Al", "Al", "Al", "Al", "Au", "Au", "Au", "Al", "Au", "Au", "Al", "Al", "Au", "Al", "Al", "Al", "Sb", "Sb", "Sb", "Sb", "Al", "Al", "Al", "Al", "Sb", "Sb", "Sb", "Sb", "Al", "Al", "Al", "Al", "Sb", "Sb", "Sb", "Sb", "Al", "Al", "Al", "Al", "Sb", "Sb", "Sb", "Sb", "Al", "Al", "Al", "Al", "Sb", "Sb", "Sb", "Sb", "Al", "Al", "Al", "Al", "Sb", "Sb", "Sb", "Sb", "Al", "Al", "Al", "Al", "Sb", "Sb", "Sb", "Sb", "Al", "Al", "Al", "Al", "Sb", "Sb", "Sb", "Sb", "Al", "Al", "Al", "Au", "Al", "Au", "Al", "Au", "Al", "Au", "Au", "Au", "Al", "Al", "Al", "Al", "Al", "Al", "Al", "Al", "Al", "Al", "Al", "Al", "Au", "Au", "Au", "Al", "Al", "Al", "Al", "Al", "Al", "Au", "Au", "Au", "Al", "Al", "Al", "Al", "Al", "Al", "Au", "Au", "Au"], "cartesian_positions_angstrom": [[0.52, 6.96, -14.445], [-2.413, 9.866, -14.445], [-1.69, 4.814, -14.413], [-4.602, 7.705, -14.422], [1.26, 1.854, -14.332], [3.348, 4.048, -14.302], [-7.153, 8.053, -14.382], [-4.233, 5.15, -14.431], [-1.346, 2.215, -14.257], [-0.089, 3.488, -12.436], [-0.582, 5.993, -12.384], [-3.477, 8.734, -12.381], [-3.894, 11.285, -12.396], [-6.018, 9.104, -12.34], [2.336, 2.856, -12.211], [-3.149, 6.201, -12.308], [-0.921, 8.488, -12.348], [1.872, 6.405, -11.815], [-2.146, 4.42, -10.28], [2.25, 4.452, -10.014], [-6.623, 8.068, -9.94], [-2.156, 9.433, -9.926], [0.007, 4.391, -8.593], [-4.38, 8.715, -8.497], [-4.266, 4.39, -8.52], [4.347, 4.34, -8.428], [0.01, 2.218, -6.976], [-0.006, 6.553, -6.992], [-4.324, 6.548, -6.94], [-4.408, 10.885, -6.918], [-2.185, 10.925, -5.408], [2.185, 2.185, -5.408], [-2.185, 2.185, -5.408], [-2.185, 6.555, -5.408], [-6.555, 8.74, -3.863], [2.185, 4.37, -3.863], [-2.185, 4.37, -3.863], [-2.185, 8.74, -3.863], [0.0, 8.74, -2.318], [-4.37, 8.74, -2.318], [0.0, 0.0, -2.318], [0.0, 4.37, -2.318], [-4.37, 6.555, -0.772], [-4.37, 10.925, -0.772], [0.0, 2.185, -0.772], [0.0, 6.555, -0.772], [-2.185, 2.185, 0.772], [-2.185, 6.555, 0.772], [-2.185, 10.925, 0.772], [2.185, 2.185, 0.772], [-2.185, 4.37, 2.318], [-2.185, 8.74, 2.318], [-6.555, 8.74, 2.318], [2.185, 4.37, 2.318], [0.0, 0.0, 3.863], [0.0, 4.37, 3.863], [-4.37, 4.37, 3.863], [-4.37, 8.74, 3.863], [0.0, 2.185, 5.408], [0.0, 6.555, 5.408], [-4.37, 6.555, 5.408], [-4.37, 10.925, 5.408], [-2.188, 10.934, 6.984], [2.189, 2.129, 6.922], [-2.194, 2.191, 6.965], [-2.178, 6.624, 6.93], [-2.189, 4.454, 8.455], [2.145, 4.305, 8.43], [-6.524, 8.749, 8.543], [-2.183, 8.751, 8.559], [4.319, 4.351, 9.966], [-0.024, 4.362, 10.01], [-4.327, 4.485, 10.06], [-4.348, 8.754, 10.155], [0.691, 6.581, 11.454], [-0.684, 2.13, 11.467], [-4.291, 11.003, 11.562], [-4.322, 6.596, 11.825], [-2.334, 10.628, 13.358], [-0.256, 7.838, 13.887], [-2.541, 5.607, 13.849], [-5.891, 11.096, 13.754], [0.355, 2.74, 13.873], [-0.009, 5.284, 13.918], [2.541, 4.864, 13.936], [-2.751, 8.175, 13.925], [-5.255, 8.674, 13.983], [-6.53, 7.413, 15.8], [-3.594, 4.526, 15.971], [-0.692, 1.606, 15.921], [-4.697, 12.108, 15.843], [-6.893, 10.02, 15.874], [-1.038, 4.157, 15.961], [-3.928, 7.069, 15.955], [1.121, 6.346, 15.985], [-1.786, 9.279, 15.986], [-3.236, 10.759, 17.994], [2.618, 4.909, 18.022], [-0.292, 7.811, 18.095], [0.374, 2.665, 18.056], [-2.533, 5.598, 18.092], [-5.463, 8.501, 17.978], [0.036, 5.244, 18.064], [-2.875, 8.172, 18.046], [-5.802, 11.079, 18.0], [-6.872, 10.018, 20.138], [-1.029, 4.177, 20.185], [-3.958, 7.089, 20.162], [1.1, 6.32, 20.192], [-1.804, 9.244, 20.161], [-4.728, 12.148, 20.13], [-3.604, 4.527, 20.214], [-6.52, 7.444, 20.108], [-0.71, 1.599, 20.16], [2.601, 4.927, 22.299], [-0.288, 7.813, 22.328], [-3.237, 10.756, 22.226], [-2.548, 5.585, 22.344], [-5.449, 8.516, 22.229], [0.357, 2.683, 22.264], [-2.875, 8.173, 22.276], [-5.804, 11.085, 22.257], [0.03, 5.248, 22.323]]}}], "notes_on_the_results": {"notes": ["the search could add or remove atoms at the chemical potentials given, as if from a reservoir, and the interface energy includes what that gained; had the two crystals been their only source, with pure elements left over, the same cells would give 0.99 J/m², or less if those elements reacted in turn"]}, "run_times": ["structure search with the learned potential PET-MAD, 2 runs (58 to 123 atoms): 407 to 602 s each on 16 vCPUs (AMD EPYC).", "r²SCAN relaxation in our DFT code, 2 runs (58 to 123 atoms): 26 to 64 s each on 16 vCPUs (AMD EPYC).", "r²SCAN single point in our DFT code (58 atoms): 75 s on 16 vCPUs (AMD EPYC).", "r²SCAN single point in our DFT code (123 atoms): 58 s on 16 vCPUs (AMD EPYC)."]}